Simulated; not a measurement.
{"formula": "ScAlN2", "space_group": "Pmc2_1", "property": "point defect", "of": {"defect": "Zr on Sc's site"}, "method": {"name": "HSE06 supercell at one k-point, with the atoms held where r²SCAN left them after a search in PBEsol, and corrected for its size", "program": "VASP 6.6.1, with our DFT code for the band gap and the permittivities, and pydefect 0.10.1 for the correction", "known_error": "Twenty donors' levels were 0.13 eV from measured ones on average, but the eight deeper than 0.1 eV were 0.3 off and the worst 1.2."}, "notes": ["Charges from +1 to −1 were calculated, in a supercell of 64 atoms whose images lie 9.9 Å apart. There, at one mean-value k-point, away from Γ, VASP relaxed nine defect structures with PBEsol, and then, with r²SCAN, the best at each charge that the defect held. A relaxation stops, often at its first step in the second functional, once it is predicted to gain under 4 meV more in the first or 8 meV in the second, and that gain is counted. One that runs out of steps may have up to 50 meV left. The size correction (after Kumagai and Oba) uses a static permittivity of 9.8 to 15.4 by axis.", "Where Zr has a partly filled d or f shell, its levels are less sure, since its structures and spins are r²SCAN's, and a hybrid too can misplace such a shell.", "Each charge's spin was chosen in PBEsol, at a k-point that splits degenerate levels, so a higher one may be the true one. Only the nearest neighbours are listed, so longer bonds may be left out.", "The remaining notes are on the crystal's structure and ground state.", "The gap in r²SCAN is typically 20 to 30% too narrow, by our tests."], "caution": "Some of these results are doubtful; see the notes after them.", "structure": {"cell": {"a": 3.323, "b": 5.904, "c": 4.952}, "sites": [["Sc", "2a", 0, 0.1755, 0], ["Al", "2b", 0.5, 0.3403, 0.4814], ["N", "2a", 0, 0.1831, 0.5643], ["N", "2b", 0.5, 0.3594, 0.1015]], "relaxed_in": "r²SCAN", "starting_structure": "an ordered model of a disordered alloy, made by putting other elements into a structure from the Materials Project or the Crystallography Open Database and relaxing it with the learned potential PET-OMat"}, "values": {"host_band_gap_eV": 4.22, "stable_charges": [1, -1], "further_charges_may_be_stable": true, "transition_levels": [{"charges": "+1/-1", "above_valence_band_eV": 3.9, "below_conduction_band_eV": 0.32}]}, "ground_state": {"method": "r²SCAN", "program": "our DFT code", "energy_above_hull_meV_per_atom": 197, "magnetic_order": "none"}, "notes_on_the_results": {"notes": ["VASP then ran HSE06 on four of the defect's structures and on the perfect cell, with the atoms held. Those are the states that were stable in r²SCAN or might become so, and the hybrid hasn't tested any other charge. The valence-band top is the perfect cell's highest level, moved by r²SCAN's step from its k-point to the true top, and the gap of 4.2 eV is HSE06's by our DFT code.", "As the Fermi level rises through the gap, the defect's charge goes from +1 to −1. (+1/−1) lies 3.90 eV above the valence-band top and 0.32 eV below the conduction-band bottom. It takes more than one electron at once, but there the charge 0 lies 0.01 eV higher, so near that a negative U isn't shown.", "Counting from the valence-band top, the study from r²SCAN's energies, in the same gap, has (+1/0) at 3.63 eV; (0/−1) unsettled at 4.03 eV. That study's energy at a charge of 0 isn't plain r²SCAN's, whose self-interaction tends to spread a carrier. The trapped electron's energy is taken from its orbital, as calculated in the same structure without that carrier. Not all of that study's levels are settled.", "At a charge of +1, it has 4 N at 2.05 to 2.13 Å, where Sc had 4 N at 2.05 to 2.16 Å. At a charge of −1, with two unpaired electrons and 58% of the atoms' spin on one Zr and one Sc, it has 4 N at 2.10 to 2.25 Å, where Sc had 4 N at 2.05 to 2.16 Å.", "With self-interaction taken out, the study in r²SCAN traps an electron 0.60 eV from the conduction-band bottom, at a charge of 0. Methods can differ by half an eV or more on such a carrier, even on one structure.", "HSE06 often makes so wide a gap too narrow, by a few tenths of an eV or, in the widest, by over 2 eV, so levels may lie further from one edge or both than is given, and one just inside the true gap may be missed.", "The remaining notes are on the crystal's structure and ground state.", "Another structure of this formula, one from the Materials Project in space group Pna2_1, lies 20 meV per atom below the crystal."]}, "run_times": {"this_property": ["Our DFT code, r²SCAN single point (8 atoms, 90 k-points): 6 s on 4 vCPUs (Intel Xeon).", "Our DFT code, HSE06 single point with band energies (8 atoms, 64 k-points, bands at 2 k-points): 16 s on 16 vCPUs (AMD EPYC).", "Our DFT code, r²SCAN single point with band energies (8 atoms, 250 k-points, bands at 4 k-points): 10 s on 4 vCPUs (Intel Xeon).", "Our DFT code, r²SCAN DFPT Γ-point phonons, permittivity and Born charges with their ground state (8 atoms, 90 k-points, further k-points of its own for the field's response): 10 s on 16 vCPUs (AMD EPYC).", "pydefect, finite-size charge corrections, 16 runs: 2 to 4 s each on 4 vCPUs, summing to 42 s.", "Its runs, timed or not, include those on the perfect crystal, and the semilocal search for the defect's structures."]}}